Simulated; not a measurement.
{"series": "Guests making the same hops into vacancies of amorphous Ru₅₀Ta₅₀, in which only the guest changes", "guest": "La", "host": "amorphous Ru₅₀Ta₅₀", "what": "One La atom on a site of Ru or Ta, hopping into a vacancy of that site's element beside it. A real glass needn't diffuse by vacancies, which can close up, above all when it's warm.", "method": "Plane-wave PAW DFT in our DFT code, in neutral cells at the host's own lattice, with a Gaussian smearing of 0.1 eV and no vibrational terms. r²SCAN relaxed the atoms to about 0.025 eV/Å, and ran climbing-image elastic bands to 0.06, at the one k-point (¼, ¼, ¼) and without the program's default test that a top has only one unstable direction. Its energies are single points with a search for lower electronic states, on a shifted 2×2×2 mesh, with a smooth cutoff centred on 510 eV, and are extrapolated to no smearing. PBEsol and RPBE have the same structures, scaled to the host's volume in that functional, with no relaxation or search of their own, so a very low barrier can come out negative. They start from r²SCAN's state, or for a foreign guest from V to Ni afresh, with a moment on it.", "search": "The learned potential PET-MAD-S 1.6 tried 24 random vacancies, each with up to three of its nearest like atoms. 15 stayed open at both ends of a hop with a barrier, and each took its easiest such hop. r²SCAN ran 12 of them for the host's own atom, and these are among those that it confirmed. So they aren't a fair sample of all its sites, and probably favour that atom over a guest. A guest starts from that atom's band. The potential also relaxed three bowed paths for it, and r²SCAN ran the lowest that went another way, if that was about as low. Other neighbours' hops, and the vacancy's way back round the guest, weren't tried.", "definitions": "The substitution energy is that of exchanging a host atom for the guest, with both elements as reservoirs. It and the binding count from any lower state to which the host relaxed once its atom was put back (host_settled_by_eV). A vacancy's formation energy is against its own element too. The binding is positive where the guest makes the vacancy cheaper to form. The barrier is the path's top over its start. The activation over the host's own atom is the guest's barrier, less that atom's on the same hop and less the binding. An element's reference is its crystal, relaxed in each functional: double hexagonal close-packed La; hexagonal close-packed Ru; body-centred cubic Ta. A rate is (kT/h) exp(−barrier/kT), with that prefactor assumed, for a guest that is already at the start. It ignores the hop back, and so is no rate of diffusion. Neighbours lie within 0.45 Å of the sum of the two covalent radii. Charges and volumes are Bader's, and are null where the program warned of unstable basins at or beside the guest, and for Be, whose charges proved erratic. Moments are Hirshfeld's, and in a host that is otherwise no magnet a small one on the cell alone may be an artefact. atoms_near lists those within 3.6 Å of the guest, by their x, y and z from it in Å. band is at the one k-point, and gives each image's distance of the guest from its start in Å, and its energy in eV. Of the other bands, an unfinished one was usually stopped as too high, so its top is no saddle, and one to no well ends under 0.05 eV below its top. band's_warnings are the program's own codes. estimated_change_at_a_relaxed_volume_eV comes from the pressures and the bulk modulus, and isn't included in any value.", "lab_check": "This missed its check. In 14 cases in glasses of metals alone, changes between guests in the main method's mean activation over the host's own atom were set against those in measured activation energies of diffusion (Hahn et al., 1987; Dörner and Mehrer, 1991; Sharma et al., 1994; Faupel et al., 2003). They were off by a mean of 0.28 eV, or 99% of their measured size, and 3 of the 6 over 0.3 eV had the right sign. No barrier, binding, substitution energy or vacancy's energy was checked by itself.", "known_errors": "Sites differ, and one guest's barriers in one host scatter by a median 60% of their mean. A missed path leaves a barrier too high. Twice as many bowed paths from another seed moved 48 barriers by a mean of 0.000 eV (0.0% of their mean size). Going from the one k-point to the mesh moved 1309 barriers of voids and vacancies by a mean of 0.05 eV (5% of their mean size), and a 3×3×3 mesh then moved 16 voids' barriers by a mean of 0.02 eV (1% of their mean size). VASP's r²SCAN, on the same structures, differed from 23 barriers by a mean of 0.005 eV (0.5% of their mean size). The test of a top's order left 13 voids' barriers unchanged, 12 of them in metallic glasses. Three more, in trial cells of nitrides, gave no comparison, as the repeat found a lower start. No larger cell was tried.", "the_host": {"cells": "3 periodic cells with no surface, chosen from four or five for a low energy and no strong Bragg peak, though so small a cell can be partly ordered or demixed. Learned potentials quenched them from the melt (NEP89, under 1 GPa, at about 9 K/ps; PET-MAD-S 1.6 at about 60 and 70 K/ps). The learned PET-MAD-S 1.6 annealed each briefly and kept whichever of 550 or more local disturbances, swaps of unlike atoms among them, lowered it, and r²SCAN relaxed it to about zero stress. Such a glass can still settle further, and a deposited film can be more porous, less pure or crystalline.", "atoms_in_a_cell": {"Ru": 50, "Ta": 50}, "in_r²SCAN_without_spin": {"density_g_cm3": 14.5, "one_cell's_rough_bulk_modulus_GPa": 250, "states_at_the_Fermi_level_per_eV_and_atom": 0.72, "mean_Bader_charges_e": {"Ru": -1.0, "Ta": 1.0}}}, "over_the_hops": {"on_Ru_sites": {"substitution_energy_eV": {"count": 2, "mean": {"r²SCAN": 3.08, "PBEsol": 2.75, "RPBE": 2.88}, "r²SCAN's_range": [2.78, 3.38], "r²SCAN's_standard_error": 0.3, "methods'_agreement_beyond_0.05_eV": {"on_each_member's_sign": {"agree": 2, "disagree": 0}, "on_each_pair's_order": {"agree": 1, "disagree": 0}}}, "binding_to_the_vacancy_eV": null, "barrier_eV": null, "activation_over_the_host's_own_atom_eV": null}, "on_Ta_sites": {"substitution_energy_eV": {"count": 2, "mean": {"r²SCAN": 2.07, "PBEsol": 1.83, "RPBE": 1.89}, "r²SCAN's_range": [1.84, 2.29], "r²SCAN's_standard_error": 0.23, "methods'_agreement_beyond_0.05_eV": {"on_each_member's_sign": {"agree": 2, "disagree": 0}, "on_each_pair's_order": {"agree": 1, "disagree": 0}}}, "binding_to_the_vacancy_eV": null, "barrier_eV": null, "activation_over_the_host's_own_atom_eV": null}}, "hops": [{"hop": 1, "cell": 1, "between_sites_of": "Ru", "no_barrier": "From both sites the guest relaxed to within 1 Å of one place, so it makes no hop between them.", "no_binding": "The guest's places with and without the vacancy are 2.1 Å apart, so the difference between two sites would count as binding.", "doubts": ["At the start, the guest lies over 1 Å from its place in the hop of the host's own atom."], "substitution_energy_eV": {"r²SCAN": 3.38, "PBEsol": 3.11, "RPBE": 3.22}, "barrier_of_the_host's_own_atom_eV": {"r²SCAN": 0.21, "PBEsol": 0.24, "RPBE": 0.19}, "vacancy's_formation_energy_with_no_guest_eV": {"r²SCAN": 2.15, "PBEsol": 2.3, "RPBE": 2.03}, "in_r²SCAN": {"with_no_vacancy": {"distance_from_the_site_Å": 0.4, "neighbours": {"Ru": {"count": 7, "shortest_Å": 2.5, "mean_Å": 2.91}, "Ta": {"count": 6, "shortest_Å": 2.77, "mean_Å": 3.03}}, "charge_e": 0.65, "volume_Å³": 17.7, "moment_μB": 0.0}, "at_the_start": {"neighbours": {"Ru": {"count": 9, "shortest_Å": 2.49, "mean_Å": 3.43}, "Ta": {"count": 8, "shortest_Å": 2.77, "mean_Å": 3.22}}, "charge_e": 0.75, "volume_Å³": 19.9, "moment_μB": 0.0, "atoms_near": "Ru -0.79 -2.32 -0.43; Ta 1.54 1.59 1.66; Ta -1.77 -0.07 2.16; Ta 1.22 -1.73 -2.27; Ta 0.54 1.21 -2.82; Ru -0.69 2.87 1.08; Ru 1.27 2.72 -0.94; Ta -1.83 -0.47 -2.54; Ta 2.90 0.68 -1.12; Ru -3.36 -0.44 -0.56; Ru -0.01 -2.67 2.19"}}}, {"hop": 2, "cell": 1, "between_sites_of": "Ta", "no_barrier": "From both sites the guest relaxed to within 1 Å of one place, so it makes no hop between them.", "no_binding": "The guest's places with and without the vacancy are 2.7 Å apart, so the difference between two sites would count as binding.", "doubts": ["At the start, the guest lies over 1 Å from its place in the hop of the host's own atom."], "substitution_energy_eV": {"r²SCAN": 2.29, "PBEsol": 1.97, "RPBE": 2.08}, "barrier_of_the_host's_own_atom_eV": {"r²SCAN": 0.49, "PBEsol": 0.47, "RPBE": 0.48}, "vacancy's_formation_energy_with_no_guest_eV": {"r²SCAN": 2.5, "PBEsol": 2.61, "RPBE": 2.3}, "in_r²SCAN": {"with_no_vacancy": {"distance_from_the_site_Å": 0.1, "neighbours": {"Ru": {"count": 8, "shortest_Å": 2.81, "mean_Å": 3.14}, "Ta": {"count": 7, "shortest_Å": 2.77, "mean_Å": 3.12}}, "charge_e": 0.82, "volume_Å³": 18.6, "moment_μB": 0.0}, "at_the_start": {"neighbours": {"Ru": {"count": 9, "shortest_Å": 2.55, "mean_Å": 3.08}, "Ta": {"count": 9, "shortest_Å": 3.1, "mean_Å": 3.65}}, "charge_e": 1.12, "volume_Å³": 19.2, "moment_μB": 0.0, "atoms_near": "Ru -1.80 -1.58 0.89; Ru 1.55 -0.13 -2.30; Ru 0.41 2.20 -1.86; Ru -1.25 2.53 1.08; Ru 2.73 1.37 0.00; Ta 1.79 -2.44 -0.65; Ru -0.58 -2.31 -2.06; Ta 1.35 1.55 2.43; Ta -1.67 0.55 2.79; Ru 2.74 -0.62 1.81; Ta -3.25 0.91 0.08; Ru 0.35 -0.88 3.32; Ru 0.93 -2.94 1.66"}}}, {"hop": 3, "cell": 2, "between_sites_of": "Ru", "no_barrier": "From both sites the guest relaxed to within 1 Å of one place, so it makes no hop between them.", "no_binding": "The guest's places with and without the vacancy are 1.9 Å apart, so the difference between two sites would count as binding.", "doubts": ["At the start, the guest lies over 1 Å from its place in the hop of the host's own atom."], "substitution_energy_eV": {"r²SCAN": 2.78, "PBEsol": 2.4, "RPBE": 2.53}, "barrier_of_the_host's_own_atom_eV": {"r²SCAN": 1.19, "PBEsol": 1.08, "RPBE": 1.04}, "vacancy's_formation_energy_with_no_guest_eV": {"r²SCAN": 2.29, "PBEsol": 2.21, "RPBE": 2.06}, "in_r²SCAN": {"with_no_vacancy": {"distance_from_the_site_Å": 0.5, "neighbours": {"Ru": {"count": 7, "shortest_Å": 2.72, "mean_Å": 3.13}, "Ta": {"count": 9, "shortest_Å": 2.69, "mean_Å": 3.28}}, "charge_e": 0.77, "volume_Å³": 18.6, "moment_μB": 0.0}, "at_the_start": {"neighbours": {"Ru": {"count": 7, "shortest_Å": 2.93, "mean_Å": 3.37}, "Ta": {"count": 9, "shortest_Å": 2.75, "mean_Å": 3.31}}, "charge_e": 0.88, "volume_Å³": 20.2, "moment_μB": 0.0, "atoms_near": "Ta -1.14 1.87 -1.66; Ta -1.12 -2.66 0.26; Ta 0.78 1.53 2.35; Ru 0.12 -1.47 2.53; Ru 1.05 2.75 -0.12; Ru -2.69 -0.66 -1.20; Ta 1.89 -2.52 -0.02; Ru -0.48 -2.16 -2.28; Ta 3.35 0.24 -0.33; Ta 1.88 -1.34 -2.61; Ta -1.54 3.09 1.00; Ta 2.55 -0.82 2.40"}}}, {"hop": 4, "cell": 3, "between_sites_of": "Ta", "no_barrier": "The guest hardly rests at its start, as its path rises by under 0.05 eV, on the band or in the single points.", "no_binding": "The pair falls from its start with hardly any barrier, so that is no resting place.", "substitution_energy_eV": {"r²SCAN": 1.84, "PBEsol": 1.69, "RPBE": 1.7}, "barrier_of_the_host's_own_atom_eV": {"r²SCAN": 1.18, "PBEsol": 1.02, "RPBE": 1.07}, "vacancy's_formation_energy_with_no_guest_eV": {"r²SCAN": 3.33, "PBEsol": 3.53, "RPBE": 3.11}, "in_r²SCAN": {"with_no_vacancy": {"distance_from_the_site_Å": 0.2, "neighbours": {"Ru": {"count": 10, "shortest_Å": 2.68, "mean_Å": 3.08}, "Ta": {"count": 8, "shortest_Å": 3.02, "mean_Å": 3.52}}, "charge_e": 1.07, "volume_Å³": 17.8, "moment_μB": 0.0}, "at_the_start": {"neighbours": {"Ru": {"count": 9, "shortest_Å": 2.65, "mean_Å": 3.04}, "Ta": {"count": 9, "shortest_Å": 3.1, "mean_Å": 3.75}}, "charge_e": 1.17, "volume_Å³": 19.2, "moment_μB": 0.0, "atoms_near": "Ru -1.90 -0.33 -1.82; Ru -2.35 0.58 1.12; Ru 1.56 0.80 -2.25; Ru 1.51 -2.16 1.21; Ru 1.46 -1.96 -1.77; Ru -1.00 2.90 0.14; Ta 1.91 0.23 2.43; Ru -1.04 -1.19 2.88; Ru -0.52 1.74 2.78; Ta 3.30 -0.71 -0.34; Ta -1.04 2.17 -2.49; Ru 3.12 1.77 0.16"}}}], "run_times": ["r²SCAN relaxations and elastic bands in our DFT code, for a hop into a vacancy, 4 runs (99 atoms): 35 to 49 s each on one H200.", "searches for lower electronic states, and single points in r²SCAN, PBEsol and RPBE, in our DFT code, 7 runs (99 to 100 atoms): 46 to 170 s each on one H200.", "a search for paths on the learned potential PET-MAD-S 1.6, 4 runs (99 atoms): 52 to 590 s each on 4 vCPUs (AMD EPYC, Intel Xeon).", "r²SCAN relaxations and elastic bands in our DFT code, for a hop into a vacancy, 4 runs (99 atoms): 26 to 49 s each on one H100.", "searches for lower electronic states, and single points in r²SCAN, PBEsol and RPBE, in our DFT code, 8 runs (99 to 100 atoms): 55 to 168 s each on one H100.", "r²SCAN relaxations in our DFT code, of a guest on the host's site, 4 runs (100 atoms): 327 to 1,275 s each on 8 vCPUs (AMD EPYC, Intel Xeon).", "r²SCAN relaxation of an element's crystal in our DFT code, 3 runs (1 to 4 atoms): 11 to 338 s each on 8 vCPUs (AMD EPYC).", "PBEsol relaxation of an element's crystal in our DFT code, 3 runs (1 to 4 atoms): 8 to 19 s each on 8 vCPUs (AMD EPYC).", "RPBE relaxation of an element's crystal in our DFT code, 3 runs (1 to 4 atoms): 8 to 20 s each on 8 vCPUs (AMD EPYC)."]}